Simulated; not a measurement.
{"formula": "Eu2YbAsCl3", "space_group": "P4/mmm", "property": "relaxed structure and formation energy", "method": {"name": "r²SCAN+rVV10", "program": "our DFT code", "known_error": "On compounds with a large volume per atom in our tests, it missed measured formation enthalpies by 0.06 eV per atom and volumes by 1.7% on average. Its competing phases and elements may have used any of our builds. Put on one zero, their energies agreed within 0.13 meV per atom in nine of ten, but about one magnetic run in fifty ended in another state."}, "notes": ["A learned potential took the relaxation's first steps, and DFT finished it. No distortion of lower symmetry was looked for, except any that an order of spins or orbitals brings, so the crystal may be unstable against one.", "The hull is built from a list of measured and predicted phases of these elements, in the same method. Most of those were relaxed by a learned potential and then loosely by DFT, which in a few left the potential's cell as it was.", "A label such as Cl1 counts that element's sites, in the structure's order.", "Our list of phases has no other structure of this formula, so none was compared.", "r²SCAN can make the volume of a compound of divalent Eu 5% too small. r²SCAN binds trivalent Yb too weakly, by about 0.6 eV for each Yb atom beyond its usual error, and divalent YbCl₂ by 0.4, in our tests against measurement."], "caution": "Some of these results are doubtful; see the notes after them.", "values": {"formation_energy_eV_per_atom": -2.291, "energy_above_hull_meV_per_atom": 50, "cohesive_energy_eV_per_atom": 4.3, "band_gap_eV": 0.0, "states_at_fermi_level_per_eV_per_atom": 0.14, "unenhanced_sommerfeld_coefficient_mJ_per_K2_per_mol_of_atoms": 0.34, "density_g_per_cm3": 5.54, "volume_Å3_per_atom": 28.21, "magnetic_order": "ferromagnetic", "kind_of_order_is_decided_in_this_method": true, "net_moment_μB_per_formula_unit": 14.0, "formation_energy_with_spin_orbit_eV_per_atom": -2.28, "band_gap_with_spin_orbit_eV": 0.0, "states_at_fermi_level_with_spin_orbit_per_eV_per_atom": null, "dimensions_of_bonding": 3, "is_polar": false, "nearest_neighbours_Å": {"Eu–Cl": 2.88, "Yb–As": 2.88}, "neighbours": {"Eu": "4 Cl (2 at 2.88 and 2 at 2.93 Å) and 2 As at 2.93 Å [EuCl₄As₂ octahedron]", "Yb": "2 As at 2.88 Å and 4 Cl at 2.93 Å [YbAs₂Cl₄ octahedron]", "As": "2 Yb at 2.88 Å and 4 Eu at 2.93 Å", "Cl1": "4 Eu at 2.93 Å", "Cl2": "2 Eu at 2.88 Å and 2 Yb at 2.93 Å"}, "lowest_mixture_of_other_formulas": [{"formula": "EuCl2", "space_group": "Pnma", "share_of_atoms": 0.571, "formation_energy_eV_per_atom": -2.838, "structure_is_from": "the Materials Project"}, {"formula": "Yb4As3", "space_group": "I-43d", "share_of_atoms": 0.222, "formation_energy_eV_per_atom": -1.538, "structure_is_from": "the Materials Project"}, {"formula": "Eu2AsCl", "space_group": "C2/c", "share_of_atoms": 0.191, "formation_energy_eV_per_atom": -1.983, "structure_is_by_analogy": true}, {"formula": "Yb", "space_group": "Im-3m", "share_of_atoms": 0.016, "formation_energy_eV_per_atom": -0.03, "lies_below_the_elements_reference": true, "structure_is_from": "the Materials Project"}], "energy_above_that_mixture_meV_per_atom": 50}, "structure": {"cell": {"a": 5.853, "c": 5.765}, "sites": [["Eu", "2e", 0, 0.5, 0.5], ["Yb", "1a", 0, 0, 0], ["As", "1b", 0, 0, 0.5], ["Cl", "1d", 0.5, 0.5, 0.5], ["Cl", "2f", 0, 0.5, 0]], "relaxed_in": "r²SCAN+rVV10", "before_relaxation": {"source": "a calculated one from the Open Quantum Materials Database", "space_group": "P4/mmm", "cell": {"a": 5.875, "c": 5.788}, "sites": [["Eu", "2e", 0, 0.5, 0.5], ["Yb", "1a", 0, 0, 0], ["As", "1b", 0, 0, 0.5], ["Cl", "1d", 0.5, 0.5, 0.5], ["Cl", "2f", 0, 0.5, 0]]}}, "notes_on_the_results": {"notes": ["The values with spin–orbit coupling rest on a further run, with no atom moved and the spins started along c. All the others leave it out. In our tests on six compounds, our DFT code and VASP differed by 0.01 eV per atom on average in the coupling's effect on the formation energy. The states vary steeply with energy near the Fermi level, so their average can be far from the density at that level itself.", "The states at the Fermi level are averaged over about 0.1 eV. Its bands overlap so little that this average may be what gives it most of them, so they and the Sommerfeld coefficient are only rough.", "Through its 2 As and 4 Cl, Eu shares edges with 4 Eu and 4 Yb, and corners with 6 Eu (Eu–Cl/As–Eu 180°). Through its 2 As and 4 Cl, Yb shares edges with 8 Eu, and corners with 6 Yb (Yb–As/Cl–Yb 180°).", "The formation energy is relative to distorted bcc Eu (antiferromagnetic in r²SCAN+rVV10), fcc Yb, grey As and Cl₂ molecules.", "It has no gap, as the valence and conduction bands overlap, by at least 0.12 eV. r²SCAN puts europium's and ytterbium's filled 4f states too high, which often closes a gap, and then makes its magnetic order unreliable. In that functional the crystal's electrons nearly fill whole bands, so the real one may well be a semiconductor.", "With spin–orbit coupling it has no gap, as the valence and conduction bands, of both spins together, touch. Without it there is none, as they overlap by at least 0.12 eV.", "r²SCAN+rVV10 can choose the wrong magnetic order in a metal."]}, "run_times": {"relaxation_and_ground_state": ["The learned potential PET-OMat, first guess at the structure, which DFT may not use (7 atoms): 11 s on 4 vCPUs (AMD EPYC).", "Our DFT code, r²SCAN+rVV10 single point, 3 runs (7 atoms, spin-polarised): from 10 s (48 k-points) to 14 s (250 k-points, light settings) on 4 vCPUs (Intel Xeon), summing to 37 s.", "Our DFT code, r²SCAN+rVV10 single point, 12 runs (spin-polarised): from 10 s (7 atoms, 250 k-points, light settings) to 2.8 min (28 atoms, 192 k-points) on 16 vCPUs, summing to 6.9 min.", "Our DFT code, r²SCAN+rVV10 relaxation (7 atoms, 200 k-points, spin-polarised, 5 steps): 11 s on 16 vCPUs (Intel Xeon).", "Our DFT code, r²SCAN+rVV10 single point with band energies, 5 runs (7 atoms, 768 k-points, spin-polarised): from 14 s (bands at 41 k-points) to 36 s (bands at 115 k-points) on 16 vCPUs (Intel Xeon), summing to 1.9 min.", "Our DFT code, r²SCAN+rVV10 single point with density of states (7 atoms, 5×5×5 k-mesh, 10×10×10 k-mesh for the density of states, spin-polarised): 13 s on 16 vCPUs (Intel Xeon).", "Our DFT code, r²SCAN+rVV10+SOC single point with density of states (7 atoms, 5×5×5 k-mesh, 10×10×10 k-mesh for the density of states): 45 s on 16 vCPUs (Intel Xeon).", "Our DFT code, r²SCAN+rVV10+SOC single point with band energies (7 atoms, 5×5×5 k-mesh, bands at 15 k-points): 16 s on 16 vCPUs (Intel Xeon).", "Together these used 2.8 vCPU-hours."]}}